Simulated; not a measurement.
{"formula": "BiCu3Mn4O12", "space_group": "Im-3", "property": "magnetic ground state among collinear orders", "method": {"name": "r²SCAN+U (U = 3 eV on Cu and 1.7 eV on Mn)", "program": "dft", "known_error": "On oxides and halides with a U in our tests, it told rightly whether a magnet has a net moment or is an antiferromagnet in 158 of 184, missed measured ordered moments by 0.3 μB on average, and gave an order to 10 of 11 that really have none. Its competing phases and elements may have used any of our builds. Put on one zero, their energies agreed within 0.13 meV per atom in nine of ten, but about one magnetic run in fifty ended in another state."}, "notes": ["The moments are spins alone, and a site's is that within a sphere whose radius is about 0.4 of its atom's shortest bond.", "The values with spin–orbit coupling rest on a further run, with no atom moved and the spins started along c. All the others leave it out.", "The polarisation is averaged over about 0.1 eV."], "caution": "Some of these results are doubtful; see the notes after them.", "values": {"magnetic_order": "ferrimagnetic", "kind_of_order_is_decided_in_this_method": true, "net_moment_μB_per_formula_unit": 10.0, "magnetisation_T": 0.6, "site_moments_μB": {"Cu": -0.67, "Mn": 2.9, "O": -0.1}, "spin_polarisation_at_fermi_level_percent": 100, "whole_band_gap_of_the_insulating_spin_eV": 2.46, "with_spin_orbit": {"sizes_of_spin_moments_μB": {"Cu": 0.67, "Mn": 2.9}, "net_spin_moment_μB_per_formula_unit": 10.0}, "without_it_on_the_same_k_points": {"sizes_of_spin_moments_μB": {"Cu": 0.67, "Mn": 2.9}, "net_spin_moment_μB_per_formula_unit": 10.0}, "list_of_orders": [{"order": "the ground state's order (spins opposed in all of the Cu–Mn pairs at 3.17 Å and none of the Mn–Mn pairs at 3.66 Å)", "energy_meV_per_magnetic_atom": -39}, {"order": "spins opposed in 2/3 of the Cu–Mn pairs at 3.17 Å and none of the Mn–Mn pairs at 3.66 Å", "energy_meV_per_magnetic_atom": -25}, {"order": "spins opposed in 1/3 of the Cu–Mn pairs at 3.17 Å and none of the Mn–Mn pairs at 3.66 Å", "energy_meV_per_magnetic_atom": -12.5}, {"order": "parallel spins", "energy_meV_per_magnetic_atom": 0}, {"order": "spins opposed in half of the Cu–Mn pairs at 3.17 Å and all of the Mn–Mn pairs at 3.66 Å", "energy_meV_per_magnetic_atom": 62}]}, "structure": {"cell": {"a": 7.303}, "sites": [["Bi", "2a", 0, 0, 0], ["Cu", "6b", 0, 0.5, 0.5], ["Mn", "8c", 0.25, 0.25, 0.25], ["O", "24g", 0, 0.1812, 0.3014]], "relaxed_in": "r²SCAN+U (U = 3 eV on Cu and 1.7 eV on Mn)", "starting_structure": "a calculated one from the Materials Project"}, "ground_state": {"method": "r²SCAN+U", "program": "dft", "energy_above_hull_meV_per_atom": 17}, "notes_on_the_results": {"notes": ["By their coarse meshes of k-points, the list's energies can be several meV off.", "The crystal's relaxation began in space group C2/m with 20 atoms in the primitive cell, and ended within 0.03 Å of the higher symmetry of space group Im-3.", "Spins are opposed in all of the Cu–Mn pairs at 3.16 Å and in none of the Cu–Cu pairs at 3.65 Å. The pairs that O bridges at over 140° are Mn–O–Mn at 3.65 Å (142°), all parallel.", "This is the lowest state found from 21 collinear starts. The list's distances and energies, per Cu or Mn atom, are from rougher runs with fewer k-points, on the structure relaxed from parallel spins. With the two compared states relaxed and with the full k-points, this state lies 42 meV per Cu or Mn atom below parallel spins. The list leaves out further states, from −4.2 up.", "The electrons with a U may settle in several states, and this is the lowest that a search found in this cell.", "It is a half-metal, with its gap in the minority spin.", "The crystal comes out as a metal with its U, which suits insulators: a U favours moments, and an order of charges or orbitals that would open a gap can be missed."]}}